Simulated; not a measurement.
{"formula": "MnTiTaO6", "space_group": "P4_2nm", "property": "relaxed structure and formation energy", "method": {"name": "r²SCAN+U (U = 1.7 eV on Mn and 1.4 eV on Ti)", "program": "dft", "known_error": "On oxides and halides with a U in our tests, it missed measured formation enthalpies by 0.03 eV per atom and volumes by 1% on average. Its competing phases and elements may have used one too. Put on one zero, their energies agreed within 0.13 meV per atom in nine of ten, but about one magnetic run in fifty ended in another state."}, "notes": ["A learned potential took the relaxation's first steps, and DFT finished it. No distortion of lower symmetry was looked for, except any that an order of spins or orbitals brings, so the crystal may be unstable against one.", "The values with spin–orbit coupling rest on a further run, with no atom moved and the spins started along c. All the others leave it out.", "The hull is built from a list of measured and predicted phases of these elements, in the same method. Most of those were relaxed by a learned potential and then loosely by DFT, which in a few left the potential's cell as it was.", "The energies of the metals with a U, and of O₂, F₂ and Cl₂, each have a shift that is fitted to measured formation enthalpies.", "A label such as O1 counts that element's sites, in the structure's order.", "The formation energy is relative to Mn's fitted energy, Ti's fitted energy, bcc Ta and O₂'s fitted energy.", "Our list of phases has no other structure of this formula, so none was compared.", "Its gap is called direct or indirect in the zone of the magnetic cell, which is twice as large as the crystal's primitive cell and folds its bands.", "In our tests on oxides, the gap in r²SCAN with a U missed measured ones by 0.5 eV on average, and was about as often too wide as too narrow.", "r²SCAN+U can choose the wrong magnetic order, or give one to a crystal that really has none."], "caution": "Some of these results are doubtful; see the notes after them.", "values": {"formation_energy_eV_per_atom": -2.895, "energy_above_hull_meV_per_atom": 15, "band_gap_eV": 1.22, "gap_is_direct": true, "least_direct_gap_eV": 1.22, "density_g_per_cm3": 6.41, "volume_Å3_per_atom": 10.94, "magnetic_order": "antiferromagnetic", "kind_of_order_is_decided_in_this_method": true, "net_moment_μB_per_formula_unit": 0.0, "formation_energy_with_spin_orbit_eV_per_atom": -2.893, "band_gap_with_spin_orbit_eV": 1.22, "dimensions_of_bonding": 3, "is_polar": true, "nearest_neighbours_Å": {"Ti–O": 1.91, "Ta–O": 1.95, "Mn–O": 1.96}, "neighbours": {"Mn": "6 O (2 at 1.96, 2 at 1.98 and 2 at 2.08 Å) [MnO₆ octahedron, angles 82 to 98°]", "Ti": "6 O (2 at 1.91, 2 at 1.98 and 2 at 2.02 Å) [TiO₆ octahedron, angles 81 to 99°]", "Ta": "6 O (2 at 1.95, 2 at 1.98 and 2 at 2.03 Å) [TaO₆ octahedron, angles 79 to 99°]", "O1": "1 Ti at 1.91 Å, 1 Ta at 1.95 Å and 1 Mn at 2.08 Å", "O2": "1 Mn at 1.96 Å, 1 Ti at 1.98 Å and 1 Ta at 2.03 Å", "O3": "1 Ta at 1.98 Å, 1 Mn at 1.98 Å and 1 Ti at 2.02 Å"}, "shortest_distances_of_other_pairs_Å": {"Ti–Ta": 2.96, "Mn–Ti": 2.97, "Mn–Ta": 2.99}, "lowest_mixture_of_other_formulas": [{"formula": "MnTaO4", "space_group": "P-1", "share_of_atoms": 0.667, "formation_energy_eV_per_atom": -2.714, "structure_is_from": "the Materials Project"}, {"formula": "TiO2", "space_group": "I4_1/amd", "share_of_atoms": 0.333, "formation_energy_eV_per_atom": -3.301, "structure_is_from": "the Materials Project"}], "energy_above_that_mixture_meV_per_atom": 15}, "structure": {"cell": {"a": 4.7, "c": 8.914}, "sites": [["Mn", "2a", 0, 0, 0], ["Ti", "2a", 0, 0, 0.3334], ["Ta", "2a", 0, 0, 0.6651], ["O", "4c", 0.1872, 0.1872, 0.4961], ["O", "4c", 0.1947, 0.1947, 0.1652], ["O", "4c", 0.1962, 0.1962, 0.8322]], "relaxed_in": "r²SCAN+U (U = 1.7 eV on Mn and 1.4 eV on Ti)", "before_relaxation": {"source": "a calculated one from the Alexandria database", "space_group": "P4_2nm", "cell": {"a": 4.758, "c": 8.987}, "sites": [["Mn", "2a", 0, 0, 0], ["Ti", "2a", 0, 0, 0.3336], ["Ta", "2a", 0, 0, 0.6652], ["O", "4c", 0.1865, 0.1865, 0.4956], ["O", "4c", 0.1952, 0.1952, 0.1666], ["O", "4c", 0.1966, 0.1966, 0.8307]]}}, "notes_on_the_results": {"notes": ["Through its 6 O, Mn shares edges with 1 Ti and 1 Ta, and corners with 4 Ti and 4 Ta. Through its 6 O, Ti shares edges with 1 Mn and 1 Ta, and corners with 4 Mn and 4 Ta. Through its 6 O, Ta shares edges with 1 Mn and 1 Ti, and corners with 4 Mn and 4 Ti.", "The TiO₂ in the mixture lies 8 meV per atom below its usual form, which is in space group P4_2/mnm (COD 9001681).", "Occupations of the d shells' natural orbitals, out of 1 for each spin, with U = 1.7 eV on Mn and 1.4 eV on Ti: Mn, majority 0.99 × 3, 0.96, 0.45 and minority 0.24, 0.16, 0.07, 0.06 × 2; Ti, majority 0.31, 0.28, 0.16 × 3 and minority 0.31, 0.27, 0.16 × 2, 0.15.", "The electrons with a U may settle in several states, and this is the lowest that a search found in this cell."]}, "run_times": {"relaxation_and_ground_state": ["The learned potential PET-OMat, first guess at the structure, which DFT may not use (18 atoms): 10 s on 4 vCPUs (AMD EPYC).", "r²SCAN+U single point, 10 runs (spin-polarised): from 13 s (18 atoms, 75 k-points) to 39 s (36 atoms, 16 k-points, light settings) on 4 vCPUs (AMD EPYC), summing to 4.5 min.", "r²SCAN+U single point, 8 runs (spin-polarised): from 17 s (18 atoms, 256 k-points) to 60 s (36 atoms, 96 k-points) on 16 vCPUs (AMD EPYC), summing to 4.2 min.", "r²SCAN+U search for the lowest filling of the orbitals, 2 runs (spin-polarised, light settings): 13 s (18 atoms, 18 k-points) and 29 s (36 atoms, 12 k-points) on 4 vCPUs (AMD EPYC).", "r²SCAN+U relaxation (18 atoms, 100 k-points, spin-polarised, 6 steps): 25 s on 16 vCPUs (AMD EPYC).", "r²SCAN+U single point with band energies, 3 runs (36 atoms, spin-polarised): from 24 s (24 k-points, bands at 12 k-points) to 91 s (96 k-points, bands at 70 k-points) on 16 vCPUs (AMD EPYC), summing to 2.8 min.", "r²SCAN+U+SOC single point with band energies (36 atoms, 24 k-points, bands at 12 k-points): 4.9 min on 16 vCPUs (AMD EPYC).", "Together these used 3.6 vCPU-hours."]}}